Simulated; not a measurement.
{"formula": "Pt3RhSe8", "space_group": "R-3m", "property": "optical response and colour of a metal", "method": {"name": "r²SCAN+rVV10", "program": "dft", "known_error": "In our tests on 21 metals, its reflectance near 633 nm missed the measured one by 4 percentage points in the median, but by 19 to 28 in copper, TiN and AuAl₂, and in an earlier test by 38 in VN."}, "notes": ["The spectrum is that of independent particles, without local fields or spin–orbit coupling. The free electrons' damping isn't calculated, but taken as 0.1 eV. The transitions between bands are smeared by 0.1 eV, and their lifetimes, which would smooth peaks and dips, are left out.", "A reflectance is a flat surface's at normal incidence, and the colour is that of its mirror reflection in daylight. They and ε are means over polarisations. The film is free-standing and has that mean ε, and the sunlight is AM1.5G. The sphere is far smaller than the wavelength, and a value for a range is a mean over photon energy.", "Local fields would change ε most for light polarised perpendicular to its layers.", "The lowest plasmon is taken as the first energy at which ε₁ rises through zero with an ε₂ under 2, or under 5 if that zero is sharp. The strongest peak of energy loss can lie far higher."], "structure": {"cell": {"a": 7.382, "c": 16.607}, "sites": [["Pt", "9d", 0.5, 0, 0.5], ["Rh", "3b", 0, 0, 0.5], ["Se", "6c", 0, 0, 0.2452], ["Se", "18h", 0.1651, 0.8349, 0.5789]], "relaxed_in": "r²SCAN+rVV10", "starting_structure": "a calculated one from the Alexandria database"}, "values": {"unscreened_plasma_energy_of_free_electrons_eV": 2.22, "least_unscreened_plasma_energy_over_polarisations_eV": 1.53, "polarisation_of_plasmon_and_onset": "across c", "lowest_plasmon_eV": 0.81, "interband_onset_eV": null, "width_of_clear_window_above_plasmon_eV": 0.0, "reflectance_percent": {"450 nm": 47, "550 nm": 45, "633 nm": 42, "650 nm": 42}, "permittivity_at_633_nm": {"ε1": 15, "ε2": 13}, "interband_ε2": {"0.5 eV": 19, "0.75 eV": 7.6, "1 eV": 10, "1.25 eV": 12, "1.5 eV": 12, "2 eV": 14, "3 eV": 14, "5 eV": 4.5}, "colour_CIELAB": {"L*": 73, "a*": -2, "b*": -3, "C*": 3}, "sunlight_absorbed_by_an_opaque_piece_percent": 56, "daylight_through_a_10_nm_film_percent": 25, "width_of_hyperbolic_range_eV": 0.0, "absorption_of_a_small_sphere_in_water_um2_per_um3": {"400 to 700 nm": 12, "700 to 1350 nm": 4.1}, "mean_interband_ε2_from_800_to_2500_nm": 12}, "ground_state": {"method": "r²SCAN+rVV10", "program": "dft", "energy_above_hull_meV_per_atom": 39, "magnetic_order": "none"}, "notes_on_the_results": {"notes": ["The free electrons' plasma energy is 2.22 eV (2.5 across c and 1.5 along c). The plasmon is given for light polarised across c, where the crystal conducts best. That polarisation's ε₁ first rises through zero at 0.39 eV, but with an ε₂ of 23 that is too damped to count as a plasmon. The lowest zero that is sharp, or has little loss, is the plasmon at 0.81 eV. By axis, the lowest plasmons are: 0.81 eV (a zero at 0.39 eV is too damped) across c and none under 8 eV (a zero at 0.31 eV is too damped) along c.", "Up to 8 eV, the mean ε₂ of the transitions between bands has local peaks of 22 at 0.6 eV, 13 at 1.4 eV, 19 at 2.5 eV and 7.7 at 6.2 eV. For light polarised across c, the ε₂ of the transitions between bands is already over 1 at 0.3 eV, the lowest energy that is looked at, so no onset is given. It is over 1 at the plasmon, so no clear window, in which it would stay under 1, opens there.", "At 633 nm, by axis, ε is 20 + 16i across c and 4.4 + 8.6i along c. Depending on the polarisation, it reflects 47% across c and 33% along c, a contrast of 13 points by the unrounded values.", "Between 0.5 and 5 eV, a small sphere of it in water absorbs with its most prominent peak at 4.44 eV, where its cross-section for each volume is 62 μm² per μm³ and ε is −2.0 + 6.2i for the polarisation that absorbs most. The sphere's plasmon needs ε₁ near −3.5 and a small ε₂.", "From 2.93 eV to 5.10 eV, ε₁ is negative for one polarisation and positive for another, and that is the widest of several such stretches. But to count as hyperbolic it has to be larger in size than ε₂ in both, and no such range is 0.05 eV wide. Within that stretch it comes nearest at 4.33 eV, where ε is −2.6 + 6.6i across c and 1.9 + 4.8i along c.", "The remaining notes are on the crystal's structure and ground state.", "The crystal's relaxation began in space group C2/m with 12 atoms in the primitive cell, and ended within 0.03 Å of the higher symmetry of space group R-3m."]}, "run_times": {"this_property": ["r²SCAN+rVV10 single point with independent-particle optics (12 atoms, 240 k-points, 120-point k-mesh for the optics, 194 bands, k·p interpolation between the k-points): 68 s on 16 vCPUs (AMD EPYC)."]}}